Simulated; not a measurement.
{"step": "CH2CHCH2* → CH2CCH2* + H*", "face": "MnP-type RhSi(011)", "about": "Part of a network of reactions for the thermal atomic layer deposition of RhSi on itself. The slab was cut from the crystal at rev-vdW-DF2's lattice (a = 5.570, b = 3.107, c = 6.393 Å), and is 7.0 Å thick, with its lowest 50% of atoms held and Si outermost. In rev-vdW-DF2 it had the lowest surface energy of 38 endings of 9 low-index faces that aren't polar, each in its smallest cell, at chemical potentials midway between those of the film's equilibria with its two neighbouring solids. In rev-vdW-DF2's tests of this slab with Cl, CO and an adatom, a finer k-mesh than the energies' moved an energy of adsorption by up to 0.02 eV (1.2%), and more held layers by 0.05 eV (3.8%), where the percentages are of those energies' mean size. The film is taken to be this form of the crystal, though it may grow in another, or be amorphous.", "method": "Plane-wave PAW DFT in our DFT code. rev-vdW-DF2 made the structures and vibrations, from starts that learned potentials proposed, and r²SCAN+rVV10, optB88-vdW and RPBE are single points on those structures. optB88-vdW is close kin to rev-vdW-DF2, so their agreement shows little, and RPBE has no dispersion, so it binds large fragments too weakly. A star marks what is adsorbed. Each fragment is alone in its cell on a clean face, where a film that grows is crowded and rough. Energies are electronic, with no zero-point energy unless they say so. The slab is Rh48Si48, with its lowest 48 atoms held, in a cell of 1.58 nm² by 25 Å, with a dipole correction. Its k-mesh is 2×2 shifted for structures and 2×2 shifted for energies, which are extrapolated from a Gaussian smearing of 0.2 eV. Each energy had a search for lower electronic states. rev-vdW-DF2's also tested for a magnet, and the other methods have spin only where it found one. Wavenumbers are with the slab held still, so by the reduced mass the stretch of a bond to one of its atoms is too low, by up to about half where that atom is much the lighter. Reactants and products are each at their lowest found, and apart, from runs that aren't among those timed here. Atoms count as bonded within 1.22 times the sum of their covalent radii plus 0.1 Å, and hollows of different stacking aren't told apart.", "search": "The learned potential PET-MAD began 18 scans and 40 guesses with the bonds half made, and refined the lowest, which it also tried at 24 other places. Another learned potential climbed from 32 copies of the lowest tops. DFT tried 4 of the lowest paths, and a lower one may exist. Moves between sites and conformers are taken to be faster than the step. One calculator jumped between all these structures, which is the likely cause of any warning on its trajectory's energy.", "known_errors": ["Against 15 barriers of small molecules on Ru, Rh, Ir and NiAl, derived from measurements (three are those of functionals that match molecular beams, one of them RPBE), the mean absolute error was 0.41 eV (46% of the mean size) in rev-vdW-DF2, 0.50 (55%) in r²SCAN+rVV10, 0.35 (39%) in optB88-vdW and 0.16 (18%) in RPBE. On average rev-vdW-DF2 put the 7 from the gas 0.56 eV (77%) too low, the 5 splittings on the surface 0.29 eV (31%) too low and the 3 recombinations 0.28 eV (22%) too high. In rev-vdW-DF2, 29 differences between them of over 0.2 eV (0.87 on average) were 58% off, and 86% had the right sign. So rev-vdW-DF2 missed our pass mark (0.2 eV and 25%, with differences under 50% off and 85% right in sign). RPBE met it. Trends between faces are barely tested. No measured case had a halogen, a precursor or a large ligand, or was on Mo or a silicide.", "A random 162 steps were searched again on PET-MAD alone, about three times as hard and from another seed. In rev-vdW-DF2 its top was over 0.1 eV lower (about 14% of a typical barrier) in 24, and that much higher in 11. Only 10 of the lower ones were converged saddles that lead to the products, and those were at most 0.5 eV lower.", "As a test of the program alone, VASP made r²SCAN+rVV10 single points on the same structures for 1099 steps of smaller fragments without spin. Its barriers differed from our DFT code's by a mean 0.004 eV (0.6% of their mean size), and by at most 0.03."], "outcome": "The top is a saddle that was converged on DFT's forces, with a negative curvature along its mode. DFT relaxations from its two sides gave the structures before and after it. Those could stop at 0.05 eV/Å, so either may be a shelf and no true minimum.", "top_above_the_reactants_eV": {"rev-vdW-DF2": 1.26, "r²SCAN+rVV10": 1.33, "optB88-vdW": 1.4, "RPBE": 1.48, "range": "0.22 eV, 16% of their mean size (0.14 eV without RPBE)"}, "reaction_energy_eV": {"rev-vdW-DF2": 0.42, "r²SCAN+rVV10": 0.38, "optB88-vdW": 0.43, "RPBE": 0.63, "range": "0.25 eV, 54% of their mean size (0.05 eV without RPBE)", "signs": "agree"}, "rates": {"about": "By transition-state theory, at kT/h over the highest in free energy of the top and the two sides, with no tunnelling, diffusion or count of equivalent paths. Where two fragments meet, a constant is per site, and is to be multiplied by both coverages. The adsorbate's atoms vibrate harmonically on a rigid slab, with imaginary modes and those under 50 cm⁻¹ raised to that, which understates the entropy of what is loosely bound.", "°C": [200, 300, 400], "forward": {"rev-vdW-DF2_zero_point_change_to_the_top_eV": -0.19, "rev-vdW-DF2_prefactor_over_the_top_at_300_°C_per_s": "2.5e+12", "log10_rate_constant_per_s": {"rev-vdW-DF2": [1.0, 3.0, 4.5], "r²SCAN+rVV10": [0.2, 2.4, 3.9], "optB88-vdW": [-0.5, 1.8, 3.4], "RPBE": [-1.3, 1.1, 2.8], "range": [2.3, 1.9, 1.7], "range_without_RPBE": [1.5, 1.2, 1.1]}}, "backward": {"rev-vdW-DF2_zero_point_change_to_the_top_eV": -0.1, "rev-vdW-DF2_prefactor_over_the_top_at_300_°C_per_s": "1.3e+13", "log10_rate_constant_per_s": {"rev-vdW-DF2": [5.1, 6.6, 7.6], "r²SCAN+rVV10": [4.0, 5.6, 6.8], "optB88-vdW": [3.7, 5.4, 6.6], "RPBE": [5.0, 6.5, 7.5], "range": [1.4, 1.2, 1.0], "range_without_RPBE": [1.4, 1.2, 1.0]}}}, "in_rev-vdW-DF2": {"apart": {"CH2CHCH2*": "C to 1 Si (×2)", "CH2CCH2*": "C to 1 Rh; C to 1 Rh and 1 Si; C to 1 Si", "H*": "H to 1 Si"}, "along_the_path": {"before": {"eV_against_the_top_on_the_structures_mesh": -1.24, "parting_C4–H5_Å": 1.1, "bonded": "C to 1 Si (×2); C to 1 Rh"}, "top": {"eV_against_the_top_on_the_structures_mesh": 0.0, "parting_C4–H5_Å": 1.72, "bonded": "C to 1 Si (×2); C to 1 Rh; H to 1 Rh"}, "after": {"eV_against_the_top_on_the_structures_mesh": -0.19, "parting_C4–H5_Å": 2.32, "bonded": "C to 1 Si (×2); C to 1 Rh; H to 2 Rh"}}, "at_the_top": {"bonds_to_the_slab_Å": {"C1–Si(s)": [2.02], "C4–Rh(s)": [2.09], "H5–Rh(s)": [1.74], "C6–Si(s)": [2.01]}, "own_bonds_Å": {"C1–H2": 1.1, "C1–H3": 1.1, "C1–C4": 1.43, "C4–C6": 1.45, "C6–H7": 1.1, "C6–H8": 1.1}, "bader_charge_e": -0.92, "bader_charges_e": {"C1": -0.49, "H2": 0.04, "H3": 0.07, "C4": -0.14, "H5": -0.01, "C6": -0.49, "H7": 0.03, "H8": 0.07}, "work_function_eV": {"clean": 4.84, "with_it": 4.49}, "d_band_centre_of_the_bonded_atoms_when_clean_eV": -2.07, "largest_move_of_a_slab_atom_Å": 0.25, "wavenumbers_cm-1": "986i 136 174 230 357 373 427 545 669 682 718 888 928 973 999 1125 1263 1375 1390 1406 2934 2945 3003 3024", "structure_Å": "C1 0.00 0.00 1.94; H2 0.56 -0.14 2.87; H3 -0.45 1.00 1.85; C4 -0.83 -1.08 1.49; H5 -2.14 -0.36 0.63; C6 -0.77 -2.43 2.02; H7 -0.14 -2.56 2.92; H8 -1.76 -2.89 2.14; Si(s) 0.98 0.06 0.17; Rh(s) -1.15 -1.12 -0.58; Si(s) -0.32 -3.25 0.25"}}, "run_times": ["a search for a fragment's poses with the learned potential PET-MAD (104 atoms): 1,362 s on 16 vCPUs (Intel Xeon).", "a search for a step's saddles with the learned potential PET-MAD (104 atoms): 1,169 s on 16 vCPUs (Intel Xeon).", "rev-vdW-DF2 search for a saddle and its ends in our DFT code, with the learned potential PET-MAD choosing the steps, 2 runs (104 atoms): 723 to 1,355 s each on 16 vCPUs (AMD EPYC, Intel Xeon).", "rev-vdW-DF2 relaxation of a slab in our DFT code (96 atoms): 34 s on 16 vCPUs (AMD EPYC).", "rev-vdW-DF2 single point on a slab in our DFT code, with a search for lower electronic states, 3 runs (96 to 104 atoms): 30 to 276 s each on 16 vCPUs (AMD EPYC).", "r²SCAN+rVV10 single point on a slab in our DFT code, with a search for lower electronic states, 2 runs (96 to 104 atoms): 138 to 381 s each on 16 vCPUs (AMD EPYC, Intel Xeon).", "optB88-vdW single point on a slab in our DFT code, with a search for lower electronic states, 2 runs (96 to 104 atoms): 26 to 38 s each on 16 vCPUs (AMD EPYC).", "RPBE single point on a slab in our DFT code, with a search for lower electronic states, 2 runs (96 to 104 atoms): 19 to 31 s each on 16 vCPUs (AMD EPYC).", "searches for saddles and their ends with a learned potential, and not DFT (104 atoms): 7 s on one shared H100.", "rev-vdW-DF2 force constants of an adsorbate by finite differences in our DFT code, 2 runs (104 atoms): 947 to 983 s each on 16 vCPUs (AMD EPYC)."]}